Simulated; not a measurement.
{"formula": "Gd3Ga5O12", "space_group": "Ia-3d", "property": "the elastic constants, and the bulk, shear and Young's moduli", "method": {"name": "small strains, starting from the crystal as relaxed in vdW-DF2", "program": "VASP 6.6.1", "run_in": "vdW-DF2", "as_run": ["VASP strained the relaxed crystal, in vdW-DF2."], "in_general": "The cell is strained slightly along each independent direction, its atoms are relaxed, and the elastic constants are read from the stresses, in the ground state's own method and magnetic order. The moduli are Hill's means for a dense polycrystal at 0 K. They say how a perfect crystal gives at first, and nothing of when it yields or breaks. Our DFT code, VASP or ABINIT gives the forces and stresses, and our own scripts fit the constants to them. Outside our DFT code they also relax the atoms, and they correct VASP's stress for its cutoff."}, "notes": ["VASP strained the relaxed crystal, in vdW-DF2."], "values": {"bulk_modulus_in_GPa": 137, "shear_modulus_in_GPa": 72, "Young's_modulus_in_GPa": 185}, "structure": {"cell": {"a": 12.729}, "sites": [["Gd", "24c", 0.125, 0, 0.25], ["Ga", "16a", 0, 0, 0], ["Ga", "24d", 0.375, 0, 0.25], ["O", "96h", 0.0278, 0.0543, 0.6502]], "relaxed_in": "vdW-DF2", "starting_structure": "a measured one from the Crystallography Open Database"}, "notes_on_the_results": {"notes": ["Elastic constants in GPa (atoms relaxed under strains of about 1%, averaged over magnetic domains): C₁₁ = 228, C₁₂ = 92.3, C₄₄ = 75.9.", "A polycrystal, by Hill's mean: bulk modulus 137 GPa, shear modulus 72.5 GPa, Young's modulus 185 GPa, Poisson's ratio 0.28."]}, "run_times": {"this_calculation": ["The learned potential PET-OMat, finite-difference Hessian to precondition DFT's relaxation, 5 runs (80 atoms): 19 to 35 s each on 4 vCPUs (AMD EPYC), summing to 2.6 min.", "VASP, vdW-DF2 relaxation in a fixed cell for the elastic constants, 5 runs (80 atoms, 3×3×3 k-mesh, spin-polarised): from 64 min (2 steps) to 3.2 h (5 steps) on 32 vCPUs, summing to 12 h.", "Together these used 370 vCPU-hours."]}}